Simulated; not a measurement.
{"formula": "Na3VO2S2", "space_group": "Pbca", "property": "relaxed structure and formation energy", "method": {"name": "r²SCAN", "program": "dft", "known_error": "On compounds other than oxides and halides in our tests, it missed measured formation enthalpies by 0.06 eV per atom and volumes by 1.6% on average. Its competing phases and elements may have used any of our builds. Put on one zero, their energies agreed within 0.13 meV per atom in nine of ten, but about one magnetic run in fifty ended in another state."}, "notes": ["A learned potential took the relaxation's first steps, and DFT finished it. No distortion of lower symmetry was looked for, except any that an order of spins or orbitals brings, so the crystal may be unstable against one.", "The hull is built from a list of measured and predicted phases of these elements, in the same method. Most of those were relaxed by a learned potential and then loosely by DFT, which in a few left the potential's cell as it was.", "In our tests the cohesive energies of 22 transition metals missed by 0.4 eV per atom on average, and a compound carries its elements' errors in proportion.", "A label such as Na1 counts that element's sites, in the structure's order.", "The formation energy is relative to bcc Na, bcc V, O₂ molecules and orthorhombic S₈.", "Our list of phases has no other structure of this formula, so none was compared.", "In a chromate or an alkali metal's vanadate, the gap in r²SCAN can be too wide, as four were by 15 to 23% in our tests."], "values": {"formation_energy_eV_per_atom": -1.843, "energy_above_hull_meV_per_atom": 0, "cohesive_energy_eV_per_atom": 4.28, "band_gap_eV": 2.6, "gap_is_direct": false, "least_direct_gap_eV": 2.62, "density_g_per_cm3": 2.38, "volume_Å3_per_atom": 18.83, "magnetic_order": "none", "dimensions_of_bonding": 3, "is_polar": false, "nearest_neighbours_Å": {"V–O": 1.67, "V–S": 2.19, "Na–O": 2.24}, "neighbours": {"Na1": "3 O (1 at 2.24, 1 at 2.29 and 1 at 2.33 Å) and 1 S at 2.75 Å [NaO₃S, with angles of 93 to 125°]", "Na2": "1 O at 2.33 Å and 5 S at 2.81 to 3.02 Å [NaOS₅ octahedron, angles 70 to 100°]", "Na3": "2 O at 2.34 and 2.43 Å (100° apart) and 4 S at 2.89 to 3.20 Å [NaO₂S₄ octahedron, uneven bonds, angles 71 to 107°]", "V": "2 O at 1.67 and 1.68 Å (110° apart) and 2 S at 2.19 and 2.21 Å [VO₂S₂ tetrahedron]", "O1 and O2": "1 V at 1.67 to 1.68 Å and 3 Na at 2.24 to 2.43 Å", "S1 and S2": "1 V at 2.19 to 2.21 Å and 5 Na at 2.75 to 3.20 Å"}, "shortest_distances_of_other_pairs_Å": {"Na–V": 3.23, "Na–Na": 3.47}, "lowest_mixture_of_other_formulas": [{"formula": "Na3VOS3", "space_group": "Cmc2_1", "share_of_atoms": 0.5, "formation_energy_eV_per_atom": -1.572, "structure_is_from": "the Materials Project"}, {"formula": "Na3VO3S", "space_group": "R3c", "share_of_atoms": 0.5, "formation_energy_eV_per_atom": -2.1, "structure_is_from": "the Materials Project"}], "energy_above_that_mixture_meV_per_atom": -7}, "measured": ["Measured at an unlisted temperature: a = 5.927 Å, b = 17.667 Å and c = 11.627 Å (Zeitschrift für Naturforschung B 60, 479, 2005; COD 7222497). The relaxed volume is 1.0% smaller. In the measured cell, the relaxed fractional coordinates put every atom within 0.04 Å of its measured place.", "Measured: volume 19.02 Å³/atom (diffraction)."], "structure": {"cell": {"a": 5.91, "b": 17.563, "c": 11.61}, "sites": [["Na", "8c", 0.1391, 0.0485, 0.1713], ["Na", "8c", 0.2117, 0.7383, 0.1221], ["Na", "8c", 0.2391, 0.5995, 0.8721], ["V", "8c", 0.1645, 0.1117, 0.4415], ["O", "8c", 0.118, 0.6153, 0.0628], ["O", "8c", 0.2422, 0.5385, 0.3619], ["S", "8c", 0.205, 0.7186, 0.3714], ["S", "8c", 0.2309, 0.6018, 0.6236]], "relaxed_in": "r²SCAN", "before_relaxation": {"source": "a measured one from the Crystallography Open Database", "space_group": "Pbca", "cell": {"a": 5.927, "b": 17.667, "c": 11.627}, "sites": [["Na", "8c", 0.1432, 0.0479, 0.1697], ["Na", "8c", 0.2109, 0.7385, 0.1226], ["Na", "8c", 0.2392, 0.6014, 0.8713], ["V", "8c", 0.1672, 0.1119, 0.4419], ["O", "8c", 0.1146, 0.6159, 0.0621], ["O", "8c", 0.2403, 0.5382, 0.3626], ["S", "8c", 0.2022, 0.718, 0.3712], ["S", "8c", 0.229, 0.6024, 0.6239]]}}, "notes_on_the_results": {"notes": ["Through its 3 O and 1 S, Na1 shares edges with 2 Na, and corners with 6 Na (Na–O/S–Na 98 to 162°) and 4 V. Through its 1 O and 5 S, Na2 shares edges with 8 Na and 2 V, and corners with 6 Na (Na–O/S–Na 100 to 166°) and 2 V. Through its 2 O and 4 S, Na3 shares edges with 8 Na and 1 V, and corners with 4 Na (Na–O/S–Na 100 to 178°) and 4 V. Through its 2 O and 2 S, V shares edges with 3 Na, and corners with 10 Na.", "The relaxed crystal is itself among the listed phases, one from the Materials Project, and the Materials Project or the COD lists a sample in its space group.", "No moments survive from a start with parallel spins.", "The band gap is indirect, from the zone-boundary point k = (0.5, 0, 0) to a point near k = (0.11, 0, 0). The least direct gap lies at a point near k = (0.31, 0, 0.11). Here k is in the reciprocal axes of the conventional cell."]}, "run_times": {"relaxation_and_ground_state": ["The learned potential PET-OMat, first guess at the structure, which DFT may not use (64 atoms): 16 s on 4 vCPUs (AMD EPYC).", "r²SCAN single point, 2 runs (64 atoms): 20 s (40 k-points) and 28 s (8 k-points, spin-polarised) on 16 vCPUs (AMD EPYC).", "r²SCAN relaxation (64 atoms, 8 k-points, 7 steps): 27 s on 16 vCPUs (AMD EPYC).", "r²SCAN single point with band energies, 3 runs (64 atoms, 8 k-points): from 27 s (bands at 17 k-points) to 67 s (bands at 16 k-points) on 16 vCPUs, summing to 2.1 min.", "Together these used 55 vCPU-minutes."]}}